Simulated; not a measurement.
{"title": "Selective deposition: H₂ [hydrogen] on what Ru(tmm)(CO)₃ [tricarbonyl(trimethylenemethane)ruthenium] leaves on amorphous WO₃ with 4.1 OH per nm² (a model of tungsten's native oxide)", "notation": "A star marks what is bound to the surface. ·H marks a molecule or ligand that has taken up a hydrogen. tmm is trimethylenemethane and CO is carbonyl. ·H₂ marks one that has taken up two. Where an atom is called the face's, it may be the fragment's.", "series": [{"series": "Selective deposition: H₂ [hydrogen] on what Ru(tmm)(CO)₃ [tricarbonyl(trimethylenemethane)ruthenium] leaves on each surface", "what_changes": "the surface"}, {"series": "Selective deposition: H₂ [hydrogen] on what each precursor leaves on amorphous WO₃ with 4.1 OH per nm² (a model of tungsten's native oxide)", "what_changes": "the precursor"}, {"series": "Selective deposition: each co-reactant on what Ru(tmm)(CO)₃ [tricarbonyl(trimethylenemethane)ruthenium] leaves on amorphous WO₃ with 4.1 OH per nm² (a model of tungsten's native oxide)", "what_changes": "the co-reactant"}], "method": {"slab": "The slab is a free film of fixed area, which a learned potential quenched from the melt, gave three split water molecules on top, and annealed. r²SCAN+rVV10 then relaxed it, and found no lower form in three anneals of 2 ps from 700 K. Its lower part is held, and its back is bare. It carries the product of the fastest first reaction that was found, O–H* + Ru(tmm)(CO)₃ → O–Ru(CO)₃(tmm·H)*. For this record DFT relaxed all but the 41 held atoms of the slab's 122 (RuW₂₄C₇H₁₂O₇₈), in a periodic cell of 13.00 by 13.00 Å at 120° (1.46 nm²) that is 32.5 Å high.", "dft": "Plane-wave PAW DFT, with a cutoff of 540 eV (around which the plane waves fade out), the Γ point alone, Gaussian smearing of 0.01 eV and a dipole correction. Each gas is one molecule in a box, at the same cutoff. Structures were converged on r²SCAN+rVV10's own forces, to 0.03 eV/Å unless a doubt says otherwise, by our optimiser, in which a learned potential only chooses the next point. Each energy is then a single point with a search for lower electronic states, magnetic ones included. The values in HSE06-D3(BJ), optB88-vdW, rev-vdW-DF2 and ωB97M-V are such single points on r²SCAN+rVV10's structures, and not those methods' own minima or saddles.", "search_for_poses": "The bound state is the lowest unreacted one that the searches for reactions met, so only places near the reacting sites were tried.", "search_for_reactions": "The sorts of reaction were chosen by rule, from the molecule's groups and the face's sites. Each was searched with the potential PET-MAD (PET-MAD-S 1.6, learned from r²SCAN without spin), with D3(BJ) added, from many docked starts at a few sites of each kind, by climbing from half-made bonds and by driving them. A second search with a learned potential proposed further paths. DFT followed the likeliest paths of the likeliest sorts, going by their tops and by how firmly their products are held. A product is its own path's, and a lower one may lie at another site. A saddle has a negative curvature in DFT, and was followed down on both sides. No barrier was searched for between the gas, the bound state and a path's own start. A lower path, or another reaction altogether, may exist.", "warnings": "The optimiser's points go through the program's interface for dynamics, which can warn of a trajectory's energy whenever the search jumps to an unrelated structure. A real change of electronic state at a given structure shows against its single point, and is then listed as a doubt.", "states": "All of these are r²SCAN+rVV10's, unless a key names another method. An atom's number is its place in the cell, and a bonded neighbour is any atom within about 1.3 times the sum of the covalent radii, which at a saddle can be a mere contact. Energies count from the surface before the step, with any arriving gas far away. An imaginary wavenumber is from DFT's curvature along a direction that the optimiser's model gave, so its size is a lower limit. A slab's gap and edges are those of the whole thin slab at its k-points, surface states and underside included, so they aren't the material's own. Where a molecule has no bound empty level, its LUMO is a state of its box. The dipole is the whole cell's, and is positive where its positive end is on top. Lists of vibrations hold the other atoms still, and so can give a smaller imaginary one. Positions are those of the molecule and the atoms that hold it, with the vacuum along +z."}, "known_errors": ["This method's transition states missed our check against measurements: r²SCAN+rVV10 put 18 of 19, mostly of small molecules on silicon and metals, lower against the gas than experiments do, and was off by 0.38 eV on average (76% of their mean size, or 3.7 decades in a rate at 250 °C), and rev-vdW-DF2 by 0.30 eV (59%). A second check judged r²SCAN+rVV10's mean errors by pass marks that we fixed beforehand. Its measurements are mostly of small molecules, and its desorptions mostly of weakly bound ones, near 200 K. The 55 free-energy barriers to desorption from metals were 22% off, mostly too high, which passes, but is no better than guessing one value for all (rev-vdW-DF2 was 30% off, mostly too low, and misses). Without Au and Ag r²SCAN+rVV10's error is 32%, which would miss. The 31 on bare oxides and graphite were 18% off, which passes (rev-vdW-DF2 was 29% off, and misses). The 20 prefactors of desorption were 1.5 decades off, mostly too high, which only just passes, but is no better than guessing one value for all. The 16 free-energy barriers to a first reaction on metals were 26% off, mostly too low, which misses (rev-vdW-DF2 was 26% off, mostly too low, and misses). The 14 free-energy barriers to a layer's decomposition on metals were 51% off, mostly too high, which misses, and is no better than guessing one value for all (rev-vdW-DF2 was 50% off, and misses). The worst was four times too high, in a perfect layer that left its fragments no free site, and 3 more layers gave no value. The 10 chances that a precursor reacts at a collision were 4.2 decades off, too high in 8, which misses, and is no better than guessing one value for all (rev-vdW-DF2 was 4.0 decades off, too high in 8, and misses). About half of those references are our estimates from the dose that saturates a face, whereas the calculation is for its best site. The 12 chances that H₂ or CH₄ reacts at a collision with a metal were 1.6 decades off, too high in 12, which passes (rev-vdW-DF2 was 1.0 decades off, too high in 10, and passes). The 43 full layers' densities were 27% off, which misses. On metals the outcome was right for 42 of 43 molecules that react on heating, and 18 of 27 that leave whole, which misses. Another 5 of its slowest cases hadn't ended. No rate was checked for a precursor of Mo, Ru or Hf, on a native oxide, or for any precursor on a layer.", "In r²SCAN+rVV10, 39 bound states moved by 0.02 eV on average (1% of the binding), and by 0.2 eV at most. The tops of 34 fastest reactions moved by 0.11 eV (11% of the barrier): four were lower by 0.1 to 0.5 eV, and three were higher, the worst by 0.8 and 1.2 eV. Once a slower reaction's top fell by 0.5 eV, which made it the fastest. Both searches share their potentials and their rules for sites, so they can miss the same path.", "Outside the rates, energies are electronic ones, extrapolated to no smearing, with no zero-point, thermal or entropy terms and no spin–orbit coupling. They hold for this slab and coverage, and the slab's size wasn't varied for this case.", "The face is one ideal slab, without steps, defects or impurities other than any that its description names, and it carries one such molecule in each cell.", "These are calculated steps on ideal slabs, and no forecast of whether or where a film grows, even where the methods agree. A rule that we built on such steps called 22 of 50 published cases of selective deposition rightly (44%), where always saying “no selectivity” gets 25."], "doubts": ["This is one patch of 1.5 nm² of one glass, whose sites differ from each other and from other patches'. All of its W is W(VI), where a real native oxide has lower oxides and the metal beneath it, which can take or give electrons.", "Some of these results are doubtful; see the notes after them."], "binding": {"value": {"quantity": "adsorption energy, which is negative where it binds. With its sign turned it's the barrier to desorption, if none lies in the way of adsorption", "eV": {"r²SCAN+rVV10": -0.07, "HSE06-D3(BJ)": -0.11, "optB88-vdW": -0.1, "rev-vdW-DF2": -0.07, "ωB97M-V": -0.09}, "agreement": "The slab's 5 methods with dispersion agree on the sign, and span 0.04 eV, about a value near zero."}, "held_by": "no bond or hydrogen bond, going by distances", "shortest_distances_Å": {"its H to the face's O": 2.81}, "states": {"the surface alone": {"bonded_neighbours_Å": {"O55": "W17 1.72", "W57": "O71 1.74, O23 1.78, O7 1.83, O10 1.91, O103 2.09"}, "bader_charges_e": {"O55": -0.91, "W57": 3.04}, "gap_eV": {"r²SCAN+rVV10": 2.55, "HSE06-D3(BJ)": 3.25}, "band_edges_from_the_vacuum_eV": {"r²SCAN+rVV10": {"highest_filled": -6.72, "lowest_empty": -4.16}, "HSE06-D3(BJ)": {"highest_filled": -7.18, "lowest_empty": -3.93}}, "dipole_e_Å": 1.33}, "the free molecule": {"bonded_neighbours_Å": {"H123": "H124 0.74", "H124": "H123 0.74"}, "bader_charges_e": {"H123": 0.0, "H124": 0.0}, "homo_lumo_gap_eV": {"r²SCAN+rVV10": 10.91, "HSE06-D3(BJ)": 11.49}}, "the bound molecule": {"bonded_neighbours_Å": {"O55": "W17 1.72", "W57": "O71 1.74, O23 1.78, O7 1.83, O10 1.91, O103 2.09", "H123": "H124 0.74", "H124": "H123 0.74"}, "bader_charges_e": {"O55": -0.92, "W57": 3.04, "H123": 0.0, "H124": 0.0, "sum over the atoms from the gas": 0.0}, "gap_eV": {"r²SCAN+rVV10": 2.55, "HSE06-D3(BJ)": 3.25}, "dipole_e_Å": 1.33}}, "vibrations": {"method": "r²SCAN+rVV10, harmonic, with imaginary wavenumbers written as negative", "moving_atoms": "H2", "zero_point_energy_less_the_reactants_eV": 0.05, "wavenumbers_per_cm": [4390, 251, 230, 159, 139, 96]}, "positions_Å": "O7 12.11 4.07 14.73; O10 15.62 3.49 14.70; W17 11.78 0.48 15.64; O23 13.45 1.77 15.48; O55 11.36 1.07 17.20; W57 13.74 3.24 14.51; O71 13.66 2.81 12.83; O103 14.12 5.04 15.51; H123 12.99 3.18 18.10; H124 12.99 3.91 17.95"}, "notes_on_the_binding": ["HSE06-D3(BJ)'s values are less sure, since the program warned of the surface alone and the bound molecule (dispersion reference change)."], "reactions": [{"sort": "displacement of the fragment's CO", "equation": "Ru(CO)₃(tmm·H)* + H₂ → Ru(CO)₂(tmm·H)(H₂)* + CO", "outcome": "All the structures that it had calculated, on any proposed path, were then linked to their near neighbours. The top that is given is the highest structure on the lowest such chain from the whole molecule to a product of this sort, perhaps at another site. That product lies at about +0.9 eV in r²SCAN+rVV10, but the products that are given are the first search's. Any doubts or notes on a saddle or a path are the first search's.", "doubts": ["Its top is the highest structure on the lowest way through all that DFT's search calculated, and may be no true saddle."], "values": [{"quantity": "barrier, from the bound molecule to the approximate top", "eV": {"r²SCAN+rVV10": 1.53, "HSE06-D3(BJ)": 1.48, "optB88-vdW": 1.45, "rev-vdW-DF2": 1.51, "ωB97M-V": 1.31}, "agreement": "The slab's 5 methods with dispersion span 0.22 eV, or 14% of r²SCAN+rVV10's value."}, {"quantity": "energy of the approximate top, from the reactants apart", "eV": {"r²SCAN+rVV10": 1.45, "HSE06-D3(BJ)": 1.37, "optB88-vdW": 1.35, "rev-vdW-DF2": 1.44, "ωB97M-V": 1.23}, "agreement": "The slab's 5 methods with dispersion agree on the sign, and span 0.22 eV, or 15% of r²SCAN+rVV10's value."}, {"quantity": "reaction energy with all the products on the surface, from the reactants apart", "eV": {"r²SCAN+rVV10": 0.87, "HSE06-D3(BJ)": 0.7, "optB88-vdW": 0.85, "rev-vdW-DF2": 0.87, "ωB97M-V": 0.58}, "agreement": "The slab's 5 methods with dispersion agree on the sign, and span 0.29 eV, or 33% of r²SCAN+rVV10's value."}, {"quantity": "reaction energy with the by-product in the gas, from the reactants apart", "eV": {"r²SCAN+rVV10": 1.08, "HSE06-D3(BJ)": 0.95, "optB88-vdW": 1.12, "rev-vdW-DF2": 1.07, "ωB97M-V": 0.79}, "agreement": "The slab's 5 methods with dispersion agree on the sign, and span 0.33 eV, or 31% of r²SCAN+rVV10's value."}, {"quantity": "desorption energy of the by-product, which includes the surface's relaxation afterwards, with no barrier searched for", "eV": {"r²SCAN+rVV10": 0.21, "HSE06-D3(BJ)": 0.25, "optB88-vdW": 0.27, "rev-vdW-DF2": 0.19, "ωB97M-V": 0.21}, "agreement": "The slab's 5 methods with dispersion agree on the sign, and span 0.08 eV, or 38% of r²SCAN+rVV10's value."}], "notes": ["Where two minima follow each other on the path, the saddle between them wasn't located. They can differ in conformation or in bonding.", "HSE06-D3(BJ)'s values are less sure, since the program warned of the surface before the step, intermediate 1, the saddle, the path's end, the surface after the step and the approximate top (dispersion reference change)."], "states": [{"state": "the approximate top", "lengths_Å": {"Ru106–H124": 2.67, "Ru106–C117": 3.41, "Ru106–H123": 2.94, "H123–H124": 0.75}, "bonded_neighbours_Å": {"Ru106": "C121 1.84, C119 1.89, C110 2.10, C108 2.27, C109 2.34, O100 2.08", "C117": "O118 1.13", "H123": "H124 0.75", "H124": "H123 0.75"}, "bader_charges_e": {"Ru106": 1.01, "C117": 1.21, "H123": 0.04, "H124": -0.04}, "gap_eV": {"r²SCAN+rVV10": 2.06, "HSE06-D3(BJ)": 2.91}, "dipole_e_Å": 1.19}, {"state": "the path's end", "is": "a minimum", "energy_eV": 0.87, "lengths_Å": {"Ru106–H124": 1.79, "Ru106–C119": 4.65, "Ru106–H123": 1.8, "H123–H124": 0.84}, "bonded_neighbours_Å": {"Ru106": "H124 1.79, H123 1.80, C121 1.84, C117 1.93, C109 2.18, C108 2.26, C110 2.26, O100 2.11", "C119": "O120 1.13", "H123": "H124 0.84, Ru106 1.80", "H124": "H123 0.84, Ru106 1.79"}, "bader_charges_e": {"Ru106": 1.0, "C119": 1.2, "H123": 0.0, "H124": 0.05}, "gap_eV": {"r²SCAN+rVV10": 2.42, "HSE06-D3(BJ)": 3.19}, "dipole_e_Å": 1.21}, {"state": "the surface after the step", "is": "a minimum", "lengths_Å": {"Ru106–H124": 1.8, "Ru106–H123": 1.8, "H123–H124": 0.84}, "bonded_neighbours_Å": {"Ru106": "H124 1.80, H123 1.80, C121 1.84, C117 1.93, C109 2.18, C108 2.26, C110 2.26, O100 2.11", "H123": "H124 0.84, Ru106 1.80", "H124": "H123 0.84, Ru106 1.80"}, "bader_charges_e": {"Ru106": 1.0, "H123": 0.0, "H124": 0.05}, "gap_eV": {"r²SCAN+rVV10": 2.46, "HSE06-D3(BJ)": 3.23}, "band_edges_from_the_vacuum_eV": {"r²SCAN+rVV10": {"highest_filled": -6.75, "lowest_empty": -4.29}, "HSE06-D3(BJ)": {"highest_filled": -7.28, "lowest_empty": -4.06}}, "dipole_e_Å": 1.23}], "vibrations_at_its_top": {"method": "r²SCAN+rVV10, harmonic, with imaginary wavenumbers written as negative", "moving_atoms": "CH2O", "zero_point_energy_less_the_reactants_eV": 0.0, "wavenumbers_per_cm": [4302, 2198, 370, 308, 278, 232, 155, 99, 65, 62, 31, -148]}, "positions_Å": {"the approximate top": "O100 7.19 4.69 16.66; Ru106 7.73 5.06 18.63; C108 7.29 3.10 19.67; C109 6.09 3.46 19.07; C110 8.46 3.10 18.83; C117 7.11 8.41 18.88; O118 6.51 9.35 19.03; C119 9.26 5.97 17.97; O120 10.21 6.47 17.58; C121 8.15 5.65 20.32; H123 5.15 6.46 18.42; H124 5.29 6.06 19.04", "the surface after the step": "Ru106 8.03 5.39 18.60; C117 7.31 7.18 18.52; O118 6.89 8.23 18.66; H123 9.39 6.07 17.64; H124 9.62 5.27 17.76"}}, {"sort": "transfer of its hydrogen to the fragment's tmm·H", "equation": "Ru(CO)₃(tmm·H)* + H₂ → RuH(CO)₃* + tmm·H₂", "reacting_bonds": {"where_the_path's_search_began": "with its hydrogen going to a CH₂ bonded to one C and one Ru", "bonds_to_form": ["H124–C110", "Ru106–H123"], "bonds_to_break": ["H123–H124"], "bonds_free_to_break_or_stay": ["Ru106–C110"]}, "outcome": "Two saddles were found on the path. The product has a lower form, which a learned potential found and DFT relaxed, and the way to it wasn't calculated.", "values": [{"quantity": "barrier, from the bound molecule to the highest saddle", "eV": {"r²SCAN+rVV10": 1.44, "HSE06-D3(BJ)": 1.39, "optB88-vdW": 1.49, "rev-vdW-DF2": 1.44, "ωB97M-V": 1.72}, "agreement": "The slab's 5 methods with dispersion span 0.33 eV, or 23% of r²SCAN+rVV10's value."}, {"quantity": "energy of the highest saddle, from the reactants apart", "eV": {"r²SCAN+rVV10": 1.37, "HSE06-D3(BJ)": 1.28, "optB88-vdW": 1.39, "rev-vdW-DF2": 1.37, "ωB97M-V": 1.63}, "agreement": "The slab's 5 methods with dispersion agree on the sign, and span 0.35 eV, or 26% of r²SCAN+rVV10's value."}, {"quantity": "reaction energy with all the products on the surface, from the reactants apart", "eV": {"r²SCAN+rVV10": -0.42, "HSE06-D3(BJ)": -0.54, "optB88-vdW": -0.34, "rev-vdW-DF2": -0.31, "ωB97M-V": -0.51}, "agreement": "The slab's 5 methods with dispersion agree on the sign, and span 0.23 eV, or 55% of r²SCAN+rVV10's value."}, {"quantity": "reaction energy with the by-product in the gas, from the reactants apart", "eV": {"r²SCAN+rVV10": 1.23, "HSE06-D3(BJ)": 1.01, "optB88-vdW": 1.27, "rev-vdW-DF2": 1.2, "ωB97M-V": 1.17}, "agreement": "The slab's 5 methods with dispersion agree on the sign, and span 0.26 eV, or 21% of r²SCAN+rVV10's value."}, {"quantity": "the same, with the product in its settled form", "eV": {"r²SCAN+rVV10": 0.12, "HSE06-D3(BJ)": -0.08, "optB88-vdW": 0.18, "rev-vdW-DF2": 0.11, "ωB97M-V": 0.06}, "agreement": "The slab's 5 methods with dispersion disagree on the sign, and span 0.26 eV, or 217% of r²SCAN+rVV10's value."}, {"quantity": "desorption energy of the by-product, which includes the surface's relaxation afterwards, with no barrier searched for", "eV": {"r²SCAN+rVV10": 1.66, "HSE06-D3(BJ)": 1.55, "optB88-vdW": 1.61, "rev-vdW-DF2": 1.52, "ωB97M-V": 1.67}, "agreement": "The slab's 5 methods with dispersion agree on the sign, and span 0.15 eV, or 9% of r²SCAN+rVV10's value."}], "notes": ["HSE06-D3(BJ)'s values are less sure, since the program warned of the surface before the step, the path's start, saddle 1, saddle 2, the path's end, the surface after the step and the settled product (dispersion reference change)."], "states": [{"state": "saddle 2", "is": "a saddle", "energy_eV": 1.37, "lengths_Å": {"H124–C110": 1.51, "Ru106–H123": 1.77, "H123–H124": 0.98, "Ru106–C110": 3.41}, "angles_deg": {"H123–H124–C110": 176, "Ru106–C110–H124": 32, "H124–H123–Ru106": 107, "C110–Ru106–H123": 45}, "imaginary_wavenumber_per_cm": 1102, "bonded_neighbours_Å": {"Ru106": "H123 1.77, C121 1.86, C117 1.92, C119 1.95, C109 2.22, O100 2.10", "C110": "H115 1.08, H116 1.08, C108 1.37", "H123": "H124 0.98, Ru106 1.77", "H124": "H123 0.98"}, "bader_charges_e": {"Ru106": 1.11, "C110": -0.14, "H123": -0.25, "H124": 0.27}, "gap_eV": {"r²SCAN+rVV10": 1.84, "HSE06-D3(BJ)": 2.45}, "dipole_e_Å": 1.37, "other_bonds_since_the_reactants": "Ru106–C108 parted"}, {"state": "the path's end", "is": "a minimum", "energy_eV": -0.42, "lengths_Å": {"H124–C110": 1.09, "Ru106–H123": 1.62, "H123–H124": 2.5, "Ru106–C110": 3.31}, "bonded_neighbours_Å": {"Ru106": "H123 1.62, C121 1.85, C119 1.90, C117 2.03, C109 2.34, C108 2.50, O100 2.10", "C110": "H116 1.09, H124 1.09, H115 1.10, C108 1.49", "H123": "Ru106 1.62", "H124": "C110 1.09"}, "bader_charges_e": {"Ru106": 1.04, "C110": 0.05, "H123": -0.15, "H124": 0.03}, "gap_eV": {"r²SCAN+rVV10": 2.56, "HSE06-D3(BJ)": 3.43}, "dipole_e_Å": 1.33}, {"state": "the surface after the step", "is": "a minimum", "lengths_Å": {"Ru106–H123": 1.6}, "bonded_neighbours_Å": {"Ru106": "H123 1.60, C119 1.81, C121 1.87, C117 2.08, O100 2.02", "H123": "Ru106 1.60"}, "bader_charges_e": {"Ru106": 1.05, "H123": -0.13}, "gap_eV": {"r²SCAN+rVV10": 2.56, "HSE06-D3(BJ)": 3.45}, "band_edges_from_the_vacuum_eV": {"r²SCAN+rVV10": {"highest_filled": -7.15, "lowest_empty": -4.59}, "HSE06-D3(BJ)": {"highest_filled": -7.77, "lowest_empty": -4.32}}, "dipole_e_Å": 0.99}, {"state": "the settled product", "bonded_neighbours_Å": {"Ru106": "H123 1.62, C121 1.86, C119 1.86, C117 2.03, O100 2.08, O56 2.16", "H123": "Ru106 1.62"}, "bader_charges_e": {"Ru106": 1.14, "H123": -0.17}, "gap_eV": {"r²SCAN+rVV10": 2.1, "HSE06-D3(BJ)": 2.95}, "dipole_e_Å": 0.5}]}, {"sort": "scission of its H–H bond across the fragment's bond to the face", "equation": "Ru(CO)₃(tmm·H)* + H₂ → RuH(CO)₃(tmm·H)* + H*, with that H on an atom that held the fragment, and then RuC₇H₈O₃ leaves to the gas", "reacting_bonds": {"where_the_path's_search_began": "with its hydrogen going to an O atom bonded to one Ru and one W", "bonds_to_form": ["H124–O100", "Ru106–H123"], "bonds_to_break": ["H123–H124"], "bonds_free_to_break_or_stay": ["Ru106–O100"]}, "outcome": "One saddle was found on the path. The product has a lower form, which a learned potential found and DFT relaxed, and the way to it wasn't calculated. The reaction energy is that form's. The by-product was then taken away and the rest relaxed by DFT, with no saddle for its leaving searched for.", "doubts": ["Some of these results are doubtful; see the notes after them."], "values": [{"quantity": "barrier, from the bound molecule to the highest saddle", "eV": {"r²SCAN+rVV10": 1.48, "HSE06-D3(BJ)": 1.39, "optB88-vdW": 1.47, "rev-vdW-DF2": 1.42, "ωB97M-V": 1.52}, "agreement": "The slab's 5 methods with dispersion span 0.13 eV, or 9% of r²SCAN+rVV10's value."}, {"quantity": "energy of the highest saddle, from the reactants apart", "eV": {"r²SCAN+rVV10": 1.41, "HSE06-D3(BJ)": 1.28, "optB88-vdW": 1.37, "rev-vdW-DF2": 1.34, "ωB97M-V": 1.43}, "agreement": "The slab's 5 methods with dispersion agree on the sign, and span 0.15 eV, or 11% of r²SCAN+rVV10's value."}, {"quantity": "reaction energy with all the products on the surface, from the reactants apart", "eV": {"r²SCAN+rVV10": 0.14, "HSE06-D3(BJ)": -0.08, "optB88-vdW": 0.2, "rev-vdW-DF2": 0.1, "ωB97M-V": 0.17}, "agreement": "The slab's 5 methods with dispersion disagree on the sign, and span 0.28 eV, or 200% of r²SCAN+rVV10's value."}, {"quantity": "reaction energy with the by-product in the gas, from the reactants apart", "eV": {"r²SCAN+rVV10": 0.7, "HSE06-D3(BJ)": 0.56, "optB88-vdW": 0.85, "rev-vdW-DF2": 0.55, "ωB97M-V": 0.73}, "agreement": "The slab's 5 methods with dispersion agree on the sign, and span 0.30 eV, or 43% of r²SCAN+rVV10's value."}, {"quantity": "desorption energy of the by-product, which includes the surface's relaxation afterwards, with no barrier searched for", "eV": {"r²SCAN+rVV10": 0.56, "HSE06-D3(BJ)": 0.63, "optB88-vdW": 0.65, "rev-vdW-DF2": 0.45, "ωB97M-V": 0.55}, "agreement": "The slab's 5 methods with dispersion agree on the sign, and span 0.20 eV, or 36% of r²SCAN+rVV10's value."}], "notes": ["HSE06-D3(BJ)'s values are less sure, since the program warned of the surface before the step, the saddle, the path's end, the adsorbed complex, the settled product and the product without its by-product (dispersion reference change)."], "states": [{"state": "the saddle", "is": "a saddle", "energy_eV": 1.41, "lengths_Å": {"H124–O100": 2.02, "Ru106–H123": 2.43, "H123–H124": 0.76, "Ru106–O100": 2.88}, "angles_deg": {"H123–H124–O100": 150, "Ru106–O100–H124": 60, "H124–H123–Ru106": 90, "O100–Ru106–H123": 61}, "imaginary_wavenumber_per_cm": 216, "bonded_neighbours_Å": {"O100": "W45 1.79", "Ru106": "C121 1.81, C119 1.94, C117 1.97, C109 2.24, C110 2.25, C108 2.28", "H123": "H124 0.76", "H124": "H123 0.76"}, "bader_charges_e": {"O100": -1.05, "Ru106": 0.99, "H123": -0.08, "H124": 0.11, "sum over the atoms from the gas": 0.02}, "gap_eV": {"r²SCAN+rVV10": 2.79, "HSE06-D3(BJ)": 3.78}, "dipole_e_Å": 1.91}, {"state": "the settled product", "bonded_neighbours_Å": {"O100": "H124 0.99, W45 1.85", "Ru106": "H123 1.62, C117 1.89, C119 1.89, C121 1.97, C108 2.26, C110 2.27, C109 2.27", "H123": "Ru106 1.62", "H124": "O100 0.99"}, "bader_charges_e": {"O100": -1.12, "Ru106": 0.85, "H123": -0.16, "H124": 0.66}, "gap_eV": {"r²SCAN+rVV10": 1.41, "HSE06-D3(BJ)": 2.03}, "dipole_e_Å": 0.75}, {"state": "the product without its by-product", "bonded_neighbours_Å": {"O100": "H124 0.98, W45 1.85", "H124": "O100 0.98"}, "bader_charges_e": {"O100": -1.11, "H124": 0.66}, "gap_eV": {"r²SCAN+rVV10": 2.83, "HSE06-D3(BJ)": 3.83}, "dipole_e_Å": 0.36}], "notes_on_the_results": {"doubts": ["Its by-product was taken away and the rest relaxed. A short scan of any bond that held it met nothing harder than the reaction itself, but no saddle was searched for, so the rate is an upper limit."]}}], "rates": {"about": "Rates are by transition-state theory, from each named method's energies on r²SCAN+rVV10's structures, with a value for each temperature. The spread is the range of the methods' logarithms. rev-vdW-DF2 and optB88-vdW are close kin, so their agreement shows little. Gases are ideal, with their translation, rigid rotation, symmetry number and spin. Calculated vibrations are r²SCAN+rVV10's harmonic ones, of the whole molecule and of the surface's light atoms that it engages. A small imaginary one counts as real, and any under 50 cm⁻¹ is raised to that. Estimated vibrations come from a rule of ours, which turns a gas's rigid motions into soft vibrations and is fitted to calculated ones, so their prefactors are only typical ones. On 919 calculated states, most of them outside that fit, it misses the free energy's thermal part by 12% on average (about 13-fold in a rate at 280 °C), and by far more with bulky ligands, so it's shifted to match a like calculated state where there is one. Where H₂ meets a precursor's fragment, the estimate for a top or an added product is instead the median of the like calculated ones, which misses those by 7% on average. Every site is taken to cover 0.2 nm², to match the calculated one, to ignore its neighbours and to trap each molecule that strikes it while it's empty. Desorption follows from that by detailed balance. “At once” marks a constant over kT/h, about 10¹³ s⁻¹, where this theory fails and no spread is given. A reaction's rate is how fast an unreacted site is converted for good, if that were its only reaction. A product can fall back until its by-product leaves, or until a further step uses it up, which is assumed to take a second. Only the time that a site spends unreacted is counted, so a rate can exceed that step's. The rate includes the wait for a molecule, so it can't exceed the collisions, and methods that all reach that limit may still differ on the barrier. Tunnelling, other conformers and a weakly bound molecule's free gliding are left out, so the spread isn't the whole error. These are single steps on an ideal face, and not rates of growth.", "celsius": [150, 250, 350, 450], "gas_pressure_Pa": 10, "log10_collisions_with_a_site_per_second": [5.3, 5.2, 5.2, 5.1], "the_whole_molecule": {"vibrations": "calculated", "entropy_of_adsorption_J_per_mol_K_at_250_C_and_1_bar": -72, "desorption": {"log10_prefactor_per_second_at_250_C": 12.7, "arrhenius_activation_energy_eV_at_250_C": {"optB88-vdW": 0.01, "HSE06-D3(BJ)": 0.01}, "log10_rate_constant_per_second": {"r²SCAN+rVV10": [12.9, 12.9, 12.9, 12.8], "rev-vdW-DF2": ["at once", 12.9, 12.9, 12.9], "optB88-vdW": [12.6, 12.7, 12.7, 12.6], "HSE06-D3(BJ)": [12.6, 12.6, 12.6, 12.6], "ωB97M-V": [12.8, 12.8, 12.8, 12.7], "spread": [null, 0.3, 0.3, 0.3]}}, "log10_share_of_sites_taken_if_it_did_not_react": {"r²SCAN+rVV10": [-7.7, -7.7, -7.7, -7.7], "rev-vdW-DF2": [-7.7, -7.7, -7.7, -7.7], "optB88-vdW": [-7.4, -7.4, -7.5, -7.5], "HSE06-D3(BJ)": [-7.3, -7.4, -7.4, -7.5], "ωB97M-V": [-7.5, -7.6, -7.6, -7.6], "spread": [0.4, 0.3, 0.3, 0.2]}}, "reactions": [{"equation": "Ru(CO)₃(tmm·H)* + H₂ → Ru(CO)₂(tmm·H)(H₂)* + CO", "note": "An approximate top stands in for its transition state, so its rate is rough.", "vibrations": "calculated and estimated", "over_its_transition_state_from_the_bound_molecule": {"log10_prefactor_per_second_at_250_C": 14.0, "arrhenius_activation_energy_eV_at_250_C": {"r²SCAN+rVV10": 1.52, "rev-vdW-DF2": 1.5, "optB88-vdW": 1.44, "HSE06-D3(BJ)": 1.47, "ωB97M-V": 1.3}, "log10_rate_constant_per_second": {"r²SCAN+rVV10": [-4.0, -0.6, 1.7, 3.4], "rev-vdW-DF2": [-3.9, -0.4, 1.9, 3.6], "optB88-vdW": [-3.1, 0.1, 2.4, 4.0], "HSE06-D3(BJ)": [-3.5, -0.2, 2.1, 3.8], "ωB97M-V": [-1.5, 1.4, 3.5, 4.9], "spread": [2.5, 2.0, 1.8, 1.5]}}, "log10_reverse_rate_constant_per_second": {"r²SCAN+rVV10": [7.7, 9.0, 10.0, 10.7], "rev-vdW-DF2": [7.9, 9.2, 10.1, 10.8], "optB88-vdW": [8.7, 9.9, 10.7, 11.3], "HSE06-D3(BJ)": [6.6, 8.2, 9.2, 10.0], "ωB97M-V": [6.9, 8.4, 9.5, 10.2], "spread": [2.1, 1.7, 1.5, 1.3]}, "desorption_of_its_by_product": {"log10_prefactor_per_second_at_250_C": 14.2, "arrhenius_activation_energy_eV_at_250_C": {"r²SCAN+rVV10": 0.2, "rev-vdW-DF2": 0.18, "optB88-vdW": 0.25, "HSE06-D3(BJ)": 0.24, "ωB97M-V": 0.2}, "log10_rate_constant_per_second": {"r²SCAN+rVV10": [11.8, 12.3, 12.6, 12.8], "rev-vdW-DF2": [12.0, 12.5, 12.7, 12.9], "optB88-vdW": [11.1, 11.7, 12.1, 12.4], "HSE06-D3(BJ)": [11.3, 11.9, 12.3, 12.5], "ωB97M-V": [11.8, 12.3, 12.6, 12.8], "spread": [0.9, 0.8, 0.6, 0.5]}}, "log10_chance_that_a_colliding_molecule_reacts_before_it_leaves": {"r²SCAN+rVV10": [-17.0, -13.5, -11.1, -9.4], "rev-vdW-DF2": [-16.8, -13.4, -11.0, -9.3], "optB88-vdW": [-15.8, -12.5, -10.3, -8.7], "HSE06-D3(BJ)": [-16.1, -12.8, -10.5, -8.8], "ωB97M-V": [-14.3, -11.3, -9.3, -7.8], "spread": [2.7, 2.2, 1.8, 1.6]}, "log10_rate_per_site_per_second_if_it_were_the_only_reaction": {"r²SCAN+rVV10": [-11.7, -8.3, -6.0, -4.2], "rev-vdW-DF2": [-11.6, -8.2, -5.9, -4.2], "optB88-vdW": [-10.5, -7.3, -5.1, -3.6], "HSE06-D3(BJ)": [-10.8, -7.6, -5.3, -3.7], "ωB97M-V": [-9.0, -6.1, -4.1, -2.7], "spread": [2.7, 2.2, 1.9, 1.5]}}, {"equation": "Ru(CO)₃(tmm·H)* + H₂ → RuH(CO)₃* + tmm·H₂", "vibrations": "calculated", "over_its_transition_state_from_the_bound_molecule": {"log10_prefactor_per_second_at_250_C": 11.3, "log10_rate_constant_per_second": {"r²SCAN+rVV10": [-5.0, -1.9, 0.2, 1.7], "rev-vdW-DF2": [-5.0, -1.9, 0.2, 1.7], "optB88-vdW": [-5.6, -2.4, -0.2, 1.4], "HSE06-D3(BJ)": [-4.4, -1.4, 0.6, 2.1], "ωB97M-V": [-8.3, -4.6, -2.0, -0.2], "spread": [3.9, 3.2, 2.6, 2.3]}}, "log10_rate_per_site_per_second_if_it_were_the_only_reaction": {"r²SCAN+rVV10": [-12.7, -9.6, -7.5, -6.0], "rev-vdW-DF2": [-12.8, -9.6, -7.5, -6.0], "optB88-vdW": [-13.0, -9.8, -7.7, -6.1], "HSE06-D3(BJ)": [-11.7, -8.8, -6.8, -5.4], "ωB97M-V": [-15.9, -12.2, -9.6, -7.8], "spread": [4.2, 3.4, 2.8, 2.4]}}, {"equation": "Ru(CO)₃(tmm·H)* + H₂ → RuH(CO)₃(tmm·H)* + H*, with that H on an atom that held the fragment, and then RuC₇H₈O₃ leaves to the gas", "vibrations": "calculated and estimated", "over_its_transition_state_from_the_bound_molecule": {"log10_prefactor_per_second_at_250_C": 11.2, "log10_rate_constant_per_second": {"r²SCAN+rVV10": [-6.5, -3.1, -0.9, 0.8], "rev-vdW-DF2": [-5.7, -2.5, -0.3, 1.3], "optB88-vdW": [-6.4, -3.0, -0.8, 0.9], "HSE06-D3(BJ)": [-5.4, -2.3, -0.1, 1.4], "ωB97M-V": [-6.9, -3.5, -1.1, 0.6], "spread": [1.5, 1.2, 1.0, 0.8]}}, "log10_rate_per_site_per_second_if_it_were_the_only_reaction": {"r²SCAN+rVV10": [-14.2, -10.9, -8.6, -6.9], "rev-vdW-DF2": [-13.5, -10.2, -8.1, -6.5], "optB88-vdW": [-13.8, -10.5, -8.3, -6.6], "HSE06-D3(BJ)": [-12.7, -9.7, -7.6, -6.0], "ωB97M-V": [-14.5, -11.1, -8.7, -7.0], "spread": [1.8, 1.4, 1.1, 1.0]}}]}, "notes_on_the_results": {"doubts": ["The fragment is taken as given. By r²SCAN+rVV10 at 250 °C and 10 Pa it forms at 10^-2.6 s⁻¹ for each site, and falls back at 10^-0.7 s⁻¹.", "D3's coefficients for W switch near these structures, by a step of about 0.13 eV for each such atom, so HSE06-D3(BJ)'s values are less sure."]}, "run_times": ["r²SCAN+rVV10 relaxation, with the learned potential PET-MAD choosing the steps, 23 runs (105 to 124 atoms): 88 to 1,476 s each on 16 vCPUs (AMD EPYC, Intel Xeon).", "r²SCAN+rVV10 single point, with a search for lower electronic states, 33 runs (105 to 124 atoms): 95 to 1,326 s each on 16 vCPUs (AMD EPYC, Intel Xeon).", "r²SCAN+rVV10 relaxation of a molecule in the DFT code, with the learned potential PET-MAD choosing the steps, 5 runs (2 to 19 atoms): 13 to 46 s each on 8 vCPUs (AMD EPYC).", "r²SCAN+rVV10 single point of a molecule in the DFT code, with a search for lower electronic states, 5 runs (2 to 19 atoms): 16 to 42 s each on 8 vCPUs (AMD EPYC).", "search for the step's paths with the learned potential PET-MAD and D3(BJ), 3 runs (124 atoms): 4,156 to 5,178 s each on 32 vCPUs (AMD EPYC, Intel Xeon).", "first guesses at the step's saddles with the learned potential PET-MAD and D3(BJ), 3 runs (124 atoms): 300 to 402 s each on 16 vCPUs (AMD EPYC, Intel Xeon).", "searches for saddles and their ends with a learned potential, and not DFT, 8 runs (124 atoms): 5 to 205 s each on one shared H100.", "turning groups about their bonds, with no energies, 3 runs: 2 to 3 s each on 4 vCPUs (AMD EPYC).", "checks of the proposed structures with the learned potential PET-MAD and D3(BJ), 3 runs (124 atoms): 285 to 1,534 s each on 8 vCPUs (AMD EPYC, Intel Xeon).", "r²SCAN+rVV10 search for saddles and their ends in the DFT code, with the learned potential PET-MAD choosing the steps, 4 runs (124 atoms): 1,968 to 5,521 s each on 32 vCPUs (AMD EPYC).", "anneals by molecular dynamics, and relaxations with a learned potential, and not DFT, 4 runs (112 to 124 atoms): 15 to 59 s each on one shared H100.", "rev-vdW-DF2 single point, with a search for lower electronic states, 7 runs (105 to 124 atoms): 48 to 346 s each on 16 vCPUs (AMD EPYC, Intel Xeon).", "optB88-vdW single point, with a search for lower electronic states, 7 runs (105 to 124 atoms): 47 to 192 s each on 16 vCPUs (AMD EPYC, Intel Xeon).", "HSE06-D3(BJ) single point, with a search for lower electronic states, 7 runs (105 to 124 atoms): 368 to 1,063 s each on 16 vCPUs (AMD EPYC, Intel Xeon).", "a run of the DFT code that needed more memory (124 atoms): 1,514 s on 16 vCPUs (Intel Xeon).", "ωB97M-V single point, with a search for lower electronic states (124 atoms): 1,757 s on 32 vCPUs (Intel Xeon).", "rev-vdW-DF2 single point of a molecule in the DFT code, with a search for lower electronic states, 5 runs (2 to 19 atoms): 10 to 31 s each on 8 vCPUs (AMD EPYC, Intel Xeon).", "optB88-vdW single point of a molecule in the DFT code, with a search for lower electronic states, 5 runs (2 to 19 atoms): 10 to 30 s each on 8 vCPUs (AMD EPYC, Intel Xeon).", "HSE06-D3(BJ) single point of a molecule in the DFT code, with a search for lower electronic states, 4 runs (2 to 12 atoms): 9 to 26 s each on 8 vCPUs (AMD EPYC, Intel Xeon).", "ωB97M-V single point of a molecule in the DFT code, with a search for lower electronic states, 4 runs (2 to 12 atoms): 25 to 72 s each on 8 vCPUs (AMD EPYC, Intel Xeon).", "ωB97M-V single point, with a search for lower electronic states, 6 runs (105 to 124 atoms): 1,588 to 2,393 s each on 16 vCPUs (AMD EPYC, Intel Xeon).", "rev-vdW-DF2 single points on 3 structures in the DFT code, with a search for lower electronic states (124 atoms): 538 s on 16 vCPUs (Intel Xeon).", "optB88-vdW single points on 3 structures in the DFT code, with a search for lower electronic states (124 atoms): 200 s on 16 vCPUs (AMD EPYC).", "HSE06-D3(BJ) single points on 3 structures in the DFT code, with a search for lower electronic states (124 atoms): 1,492 s on 16 vCPUs (AMD EPYC).", "ωB97M-V single points on 3 structures in the DFT code, with a search for lower electronic states (124 atoms): 6,417 s on 16 vCPUs (AMD EPYC).", "r²SCAN+rVV10 search for saddles and their ends in the DFT code, with the learned potential PET-MAD choosing the steps, 2 runs (124 atoms): 2,779 to 3,163 s each on 16 vCPUs (AMD EPYC).", "rev-vdW-DF2 single points on 5 structures in the DFT code, with a search for lower electronic states (124 atoms): 569 s on 16 vCPUs (Intel Xeon).", "optB88-vdW single points on 5 structures in the DFT code, with a search for lower electronic states (124 atoms): 342 s on 16 vCPUs (AMD EPYC).", "HSE06-D3(BJ) single points on 5 structures in the DFT code, with a search for lower electronic states (124 atoms): 2,269 s on 16 vCPUs (AMD EPYC).", "ωB97M-V single points on 5 structures in the DFT code, with a search for lower electronic states (124 atoms): 11,456 s on 16 vCPUs (AMD EPYC).", "rev-vdW-DF2 single points on 4 structures in the DFT code, with a search for lower electronic states (124 atoms): 711 s on 16 vCPUs (Intel Xeon).", "optB88-vdW single points on 4 structures in the DFT code, with a search for lower electronic states (124 atoms): 232 s on 16 vCPUs (AMD EPYC).", "HSE06-D3(BJ) single points on 4 structures in the DFT code, with a search for lower electronic states (124 atoms): 1,908 s on 16 vCPUs (AMD EPYC).", "ωB97M-V single points on 4 structures in the DFT code, with a search for lower electronic states (124 atoms): 7,316 s on 16 vCPUs (AMD EPYC).", "search for the lowest product with the learned potential PET-MAD and D3(BJ) (124 atoms): 334 s on 16 vCPUs (AMD EPYC).", "r²SCAN+rVV10 search near a path's top in the DFT code, with the learned potential PET-MAD choosing the steps (124 atoms): 257 s on 16 vCPUs (AMD EPYC).", "r²SCAN+rVV10 force constants by finite differences in the DFT code, 18 runs (105 to 124 atoms): 106 to 2,478 s each on 16 vCPUs (AMD EPYC, Intel Xeon).", "r²SCAN+rVV10 force constants by finite differences in the DFT code, 3 runs (2 to 19 atoms): 25 to 845 s each on 8 vCPUs (AMD EPYC).", "HSE06-D3(BJ) single point of a molecule in the DFT code, with a search for lower electronic states (19 atoms): 55 s on 16 vCPUs (Intel Xeon).", "ωB97M-V single point of a molecule in the DFT code, with a search for lower electronic states (19 atoms): 173 s on 16 vCPUs (AMD EPYC)."]}